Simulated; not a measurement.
{"formula": "MnGe2Te2F2", "space_group": "P-4m2", "property": "infrared spectrum", "method": {"name": "r²SCAN, from the harmonic vibrations at Γ and the Born charges, with those charges from Berry phases, and with the electronic permittivity in PBEsol+U (U = 3.9 eV on Mn)", "program": "dft", "known_error": "In our tests of r²SCAN on 200 measured infrared and Raman lines of 41 crystals, half of the frequencies were within 1.6% and nine in ten within 7%, soft ones worst, but no intensity was compared with a measurement; none of those tests was on a magnet."}, "notes": ["By symmetry, the optical modes are 2A1, seen in Raman spectra alone; and 4B2 + 6E, seen in both Raman and infrared spectra.", "Only a few kinds of bond are examined in naming a mode's motion, so it may also stretch others.", "The lines are at their harmonic, transverse frequencies, and a negative one is imaginary. Stability away from Γ wasn't calculated. Intensities are areas, averaged over directions and for a mole of the formula as it's written. A relative one has the largest as 100, and is null where symmetry forbids the line. Brackets give the direction of the field that is absorbed. Only the main shares of the kinetic energy are given.", "The values leave out spin–orbit coupling.", "The remaining notes are on the crystal's structure and ground state.", "r²SCAN can choose the wrong magnetic order, or give one to a crystal that really has none."], "caution": "Some of these results are doubtful; see the notes after them.", "structure": {"cell": {"a": 3.936, "c": 9.434}, "sites": [["Mn", "1a", 0, 0, 0], ["Ge", "2g", 0, 0.5, 0.3561], ["Te", "2g", 0, 0.5, 0.8032], ["F", "1c", 0.5, 0.5, 0.5], ["F", "1d", 0, 0, 0.5]], "relaxed_in": "r²SCAN", "starting_structure": "a calculated one from the Open Quantum Materials Database"}, "values": {"infrared_active_lines": 10, "strongest_line_cm-1": null, "as_calculated_for_the_unstable_structure": {"strongest_line_cm-1": null, "its_intensity_km_per_mol": null, "total_intensity_km_per_mol": 5793, "highest_polar_longitudinal_frequency_cm-1": 344, "lines": [{"frequency_cm-1": -164, "symmetry": "E (⊥ c)", "relative_intensity": 100, "raman_active": true, "kinetic_energy": "Ge 59%, F 33%"}, {"frequency_cm-1": -133, "symmetry": "E (⊥ c)", "relative_intensity": 26, "raman_active": true, "kinetic_energy": "Ge 72%, F 26%"}, {"frequency_cm-1": 46, "symmetry": "B2 (∥ c)", "relative_intensity": 33, "raman_active": true, "kinetic_energy": "Ge 65%, Te 32%"}, {"frequency_cm-1": 54, "symmetry": "E (⊥ c)", "relative_intensity": 0, "raman_active": true, "kinetic_energy": "Te 78%, Mn 16%"}, {"frequency_cm-1": 89, "symmetry": "E (⊥ c)", "relative_intensity": 0, "raman_active": true, "kinetic_energy": "F 45%, Te 30%, Ge 20%"}, {"frequency_cm-1": 118, "symmetry": "A1", "relative_intensity": null, "raman_active": true, "kinetic_energy": "Te 96%"}, {"frequency_cm-1": 161, "symmetry": "E (⊥ c)", "relative_intensity": 7, "raman_active": true, "kinetic_energy": "Mn 68%, Te 30%", "motion": "stretches Mn–Te"}, {"frequency_cm-1": 166, "symmetry": "B2 (∥ c)", "relative_intensity": 21, "raman_active": true, "kinetic_energy": "F 65%, Mn 33%"}, {"frequency_cm-1": 174, "symmetry": "A1", "relative_intensity": null, "raman_active": true, "kinetic_energy": "Ge 96%"}, {"frequency_cm-1": 185, "symmetry": "B2 (∥ c)", "relative_intensity": 9, "raman_active": true, "kinetic_energy": "F 83%, Mn 17%"}, {"frequency_cm-1": 207, "symmetry": "E (⊥ c)", "relative_intensity": 0, "raman_active": true, "kinetic_energy": "F 83%, Ge 16%"}, {"frequency_cm-1": 266, "symmetry": "B2 (∥ c)", "relative_intensity": 15, "raman_active": true, "kinetic_energy": "F 42%, Mn 39%, Te 16%", "motion": "stretches Mn–Te"}]}}, "ground_state": {"method": "r²SCAN", "program": "dft", "energy_above_hull_meV_per_atom": 435, "magnetic_order": "antiferromagnetic"}, "notes_on_the_results": {"notes": ["HSE06 gave no electronic permittivity. The response to a field didn't converge with the k-points of our usual mesh, and no finer one was run. So PBEsol stood in for HSE06, with a U of 3.9 eV on Mn. In our tests PBEsol+U's value was 8 to 34% above HSE06's in seven magnets, and 81% in one with a narrow gap, so it doesn't compare well with another crystal's in HSE06.", "The mode at 164i cm⁻¹ would give the strongest line if its frequency were real. No line or strength counts as a value, since the structure is unstable.", "The Born charges, as means over directions and each element's atoms, are 1.76 for Mn, 5.14 for Ge, −2.93 for Te and −3.10 for F. A line's dipole needn't follow from the mean Born charges, since their principal values run from −4.54 to −1.95 for Te.", "An imaginary frequency means that in r²SCAN the crystal would distort along that vibration. Moving the atoms along the vibration at 164i cm⁻¹ would lower the space group to Pm or C2, or further, depending on how its components are combined.", "The remaining notes are on the crystal's structure and ground state.", "Without a U, the gap in r²SCAN of a compound with moments on an open d shell can be several times too narrow."]}, "run_times": {"this_property": ["r²SCAN finite-difference Γ-point phonons with their ground state (14 atoms, 72 k-points, spin-polarised): 1.7 min on 16 vCPUs (AMD EPYC).", "r²SCAN single point with Berry-phase polarisation, 13 runs (14 atoms, 7×7×7 k-mesh, spin-polarised): 16 to 94 s each on 16 vCPUs (AMD EPYC), summing to 11 min.", "HSE06 single point (14 atoms, 32 k-points, spin-polarised): 31 s on 16 vCPUs (AMD EPYC).", "HSE06 DFPT permittivity and Born charges with their ground state (14 atoms, 32 k-points, spin-polarised): 23 min on 32 vCPUs (AMD EPYC).", "PBEsol+U single point, 5 runs (14 atoms, spin-polarised): from 6 s (25 k-points, light settings) to 17 s (147 k-points) on 4 vCPUs (AMD EPYC), summing to 58 s.", "PBEsol+U search for the lowest filling of the orbitals, 2 runs (14 atoms, 9 k-points, spin-polarised, light settings): 7 s each on 4 vCPUs (AMD EPYC).", "PBEsol+U single point with band energies (14 atoms, 147 k-points, bands at 60 k-points, spin-polarised): 20 s on 16 vCPUs (AMD EPYC).", "PBEsol+U single point with band energies (14 atoms, 147 k-points, bands at 18 k-points, spin-polarised): 25 s on 4 vCPUs (AMD EPYC).", "PBEsol+U DFPT permittivity and Born charges with their ground state (14 atoms, 72 k-points, further k-points of its own for the field's response, spin-polarised): 60 s on 16 vCPUs (AMD EPYC).", "Together these used 16 vCPU-hours."]}}